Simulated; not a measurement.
{"formula": "C14H12CuN6O2S2", "space_group": "P-1", "property": "relaxed structure and formation energy", "method": {"name": "r²SCAN+rVV10", "program": "dft", "known_error": "On molecular and organic crystals with hydrogen in our tests, none with a Hubbard U, it put 14 formation energies 0.1 eV per atom below their measured enthalpies, and made volumes 5% too small, on average. Its competing phases and elements may have used any of our builds. Put on one zero, their energies agreed within 0.13 meV per atom in nine of ten, but about one magnetic run in fifty ended in another state."}, "notes": ["The hull is built from a list of measured and predicted phases of these elements, in the same method. Most of those were relaxed by a learned potential and then loosely by DFT, which in a few left the potential's cell as it was.", "In our tests the cohesive energies of 22 transition metals missed by 0.4 eV per atom on average, and a compound carries its elements' errors in proportion.", "The formation energy leaves out zero-point energy, which matters with so much hydrogen, and in our tests those of compounds rich in N–H bonds lay 0.06 to 0.19 eV per atom below their measured enthalpies.", "The cohesive energy is relative to free atoms, and not to free molecules.", "An organic compound can lie far above the hull and still keep, since its bonds change only over high barriers.", "The groups are judged by their atoms' distances, and leave out bonds to metals.", "A label such as C1 counts that element's sites, in the structure's order.", "The formation energy is relative to fcc Cu, graphite, O₂ molecules, N₂ molecules, H₂ molecules and orthorhombic S₈.", "Our list of phases has no other structure of this formula, so none was compared.", "r²SCAN binds monovalent Cu in oxides too weakly against divalent Cu and the metal, by about 0.1 eV for each Cu atom in our test against measurement. So it makes Cu₂O unstable against CuO and Cu, though the real one is stable.", "Without a U, the gap in r²SCAN+rVV10 of a compound with moments on an open d shell can be several times too narrow.", "r²SCAN+rVV10 can choose the wrong magnetic order, or give one to a crystal that really has none."], "caution": "Some of these results are doubtful; see the notes after them.", "values": {"formation_energy_eV_per_atom": -0.116, "energy_above_hull_meV_per_atom": 207, "cohesive_energy_eV_per_atom": 5.0, "band_gap_eV": 1.24, "gap_is_direct": true, "least_direct_gap_eV": 1.24, "density_g_per_cm3": 1.71, "volume_Å3_per_atom": 11.11, "magnetic_order": "ferromagnetic", "kind_of_order_is_decided_in_this_method": false, "net_moment_μB_per_formula_unit": 1.0, "covalent_groups_of_non_metals_per_formula_unit": {"C6H6N2O": 2, "CNS": 2}, "dimensions_of_bonding": 0, "is_polar": false, "nearest_neighbours_Å": {"N–H": 1.02, "C–H": 1.08, "C–N": 1.18, "C–O": 1.26, "C–S": 1.63, "Cu–N": 1.94}, "neighbours": {"Cu": "2 N at 1.94 Å and 2 O at 1.99 Å [CuN₂O₂ square, angles 83 to 97°]", "C1": "1 N at 1.35 Å and 2 C at 1.38 and 1.49 Å", "C2": "1 O at 1.26 Å, 1 N at 1.32 Å (O–C–N 122°) and 1 C at 1.49 Å", "C3, C6 and C7": "1 H at 1.08 Å and 2 C at 1.38 to 1.39 Å (C–C–C 118 to 120°)", "C4": "1 N at 1.18 Å and 1 S at 1.63 Å (N–C–S 180°)", "C5": "1 H at 1.08 Å, 1 N at 1.33 Å and 1 C at 1.39 Å (N–C–C 121°)", "O": "1 C at 1.26 Å and 1 Cu at 1.99 Å (C–O–Cu 113°)", "N1": "2 C at 1.33 and 1.35 Å (120° apart) and 1 Cu at 1.94 Å", "N2": "1 C at 1.18 Å", "N3": "2 H at 1.02 and 1.03 Å (119° apart) and 1 C at 1.32 Å", "H1, H3, H5 and H6": "1 C at 1.08 Å", "H2 and H4": "1 N at 1.02 to 1.03 Å, facing 1 N at 1.89 to 1.95 Å (N–H···N 167 to 178°)", "S": "1 C at 1.63 Å"}, "lowest_mixture_of_other_formulas": [{"formula": "C", "share_of_atoms": 0.306}, {"formula": "NH4CH2O2N", "space_group": "Ibam", "share_of_atoms": 0.297, "formation_energy_eV_per_atom": -0.731, "structure_is_from": "the Materials Project"}, {"formula": "C3H6N6", "space_group": "P2_1/c", "share_of_atoms": 0.225, "formation_energy_eV_per_atom": -0.23}, {"formula": "(NH4)2S5", "space_group": "P2_1/c", "share_of_atoms": 0.068, "formation_energy_eV_per_atom": -0.3, "structure_is_from": "the Materials Project"}, {"formula": "CuS", "space_group": "R-3m", "share_of_atoms": 0.054, "formation_energy_eV_per_atom": -0.291, "structure_is_from": "our own calculations"}, {"formula": "(NH4)2S", "space_group": "Fm-3m", "share_of_atoms": 0.05, "formation_energy_eV_per_atom": -0.377, "structure_is_from": "OQMD"}], "energy_above_that_mixture_meV_per_atom": 207}, "measured": ["Measured at 296 K: a = 6.571 Å, b = 7.353 Å, c = 9.654 Å, α = 96.77°, β = 92.80° and γ = 109.33° (CrystEngComm, 2011; COD 7206506). The relaxed volume is 5.5% smaller. In the measured cell, the relaxed fractional coordinates put every atom but H within 0.09 Å of its measured place, and every H within 0.22 Å. A measured place of H is often rough, above all where it was found with X-rays, which hardly see H and put it too near the atom that it is bonded to.", "Measured: volume 11.76 Å³/atom (296 K, diffraction)."], "structure": {"cell": {"a": 6.513, "b": 7.092, "c": 9.564, "alpha": 98.11, "beta": 92.99, "gamma": 109.02}, "sites": [["Cu", "1a", 0, 0, 0], ["C", "2i", 0.0694, 0.1573, 0.7498], ["C", "2i", 0.1664, 0.9644, 0.2595], ["C", "2i", 0.1733, 0.2585, 0.6458], ["C", "2i", 0.1767, 0.7274, 0.727], ["C", "2i", 0.3927, 0.2548, 0.898], ["C", "2i", 0.3969, 0.3605, 0.6715], ["C", "2i", 0.4918, 0.641, 0.2014], ["O", "2i", 0.2336, 0.0534, 0.1573], ["N", "2i", 0.1786, 0.1571, 0.8731], ["N", "2i", 0.2319, 0.7774, 0.6185], ["N", "2i", 0.2988, 0.9793, 0.3726], ["H", "2i", 0.0821, 0.2598, 0.5479], ["H", "2i", 0.2516, 0.9009, 0.4542], ["H", "2i", 0.3174, 0.562, 0.1782], ["H", "2i", 0.4601, 0.0638, 0.3732], ["H", "2i", 0.4846, 0.4411, 0.5929], ["H", "2i", 0.4719, 0.2474, 0.9986], ["S", "2i", 0.102, 0.6592, 0.8771]], "relaxed_in": "r²SCAN+rVV10", "before_relaxation": {"source": "a measured one from the Crystallography Open Database", "space_group": "P-1", "cell": {"a": 6.571, "b": 7.353, "c": 9.654, "alpha": 96.77, "beta": 92.8, "gamma": 109.33}, "sites": [["Cu", "1a", 0, 0, 0], ["C", "2i", 0.0726, 0.1629, 0.7528], ["C", "2i", 0.1619, 0.9584, 0.2551], ["C", "2i", 0.1733, 0.2667, 0.6507], ["C", "2i", 0.1743, 0.7356, 0.7261], ["C", "2i", 0.3932, 0.2562, 0.8959], ["C", "2i", 0.3929, 0.3687, 0.6759], ["C", "2i", 0.4954, 0.6366, 0.2019], ["O", "2i", 0.2284, 0.0456, 0.1541], ["N", "2i", 0.1809, 0.1592, 0.8735], ["N", "2i", 0.2299, 0.7868, 0.621], ["N", "2i", 0.2921, 0.973, 0.3666], ["H", "2i", 0.0962, 0.2681, 0.5677], ["H", "2i", 0.252, 0.902, 0.433], ["H", "2i", 0.3473, 0.5694, 0.1852], ["H", "2i", 0.429, 0.042, 0.367], ["H", "2i", 0.4653, 0.4415, 0.6096], ["H", "2i", 0.4678, 0.2517, 0.9791], ["S", "2i", 0.0979, 0.664, 0.8756]]}}, "notes_on_the_results": {"notes": ["DFT reaches this structure both by itself and after a learned potential has taken the relaxation's first steps. No distortion of lower symmetry was looked for, except any that an order of spins or orbitals brings, so the crystal may be unstable against one.", "The lowest orders that were compared lie within 1 meV per magnetic atom of each other, so in this method the crystal would order only below about 10 K, if at all, unless other pairs of spins couple more strongly.", "Its volume ends 6% smaller than in the measured structure from which it began. The calculation leaves out thermal and zero-point expansion.", "The strongest bonds, judged by their lengths, form separate CuC₁₂O₂N₄H₁₂ and SCN groups, and the shortest contact between those is N–H at 1.89 Å. Between atoms other than H it is Cu–S at 2.83 Å.", "The CuS in the mixture lies 8 meV per atom below a measured form, which is in space group P6_3/mmc (COD 9009723).", "The magnetic order is undecided, since the lowest states are too close to rank with confidence.", "The band gap is direct, at Γ. Both edges of the gap belong to the minority spin. The conduction bands are as low at the zone-boundary point k = (0.5, 0, 0), to within 0.01 eV. Here k is in the reciprocal axes of the conventional cell."]}, "run_times": {"relaxation_and_ground_state": ["The learned potential PET-MAD, first guess at the structure, which DFT may not use (37 atoms): 35 s on 4 vCPUs (AMD EPYC).", "r²SCAN+rVV10 single point, 17 runs: from 6 s (37 atoms, 18 k-points, spin-polarised, light settings) to 14 s (74 atoms, 12 k-points, spin-polarised, light settings) on 16 vCPUs (AMD EPYC), summing to 2.5 min.", "r²SCAN+rVV10 relaxation, 6 runs (spin-polarised): from 17 s (37 atoms, 24 k-points, 2 steps) to 44 s (74 atoms, 60 k-points, 2 steps) on 16 vCPUs (AMD EPYC), summing to 3.2 min.", "r²SCAN+rVV10 single point with band energies, 2 runs (37 atoms, 120 k-points, spin-polarised): 37 s (bands at 46 k-points) and 42 s (bands at 115 k-points) on 16 vCPUs (AMD EPYC).", "Together these used 1.9 vCPU-hours."]}}